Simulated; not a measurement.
{"formula": "Ca2PtAuAl4", "space_group": "Amm2", "property": "electric field gradients and quadrupole couplings", "method": {"name": "r²SCAN", "program": "dft", "known_error": "These runs use's own PAW data, which differ from the ground state's."}, "notes": ["The gradients are for atoms at rest. Vzz is the tensor's principal value of largest size. A coupling is the size of eQVzz/h, for the isotope's tabulated quadrupole moment Q (Stone, IAEA, INDC(NDS)-0833, 2021). A site's number counts its element's sites in the structure's order.", "Spin–orbit coupling is left out, which can move the gradients at and beside Pt and Au. In our tests it moved some heavy elements' by next to nothing, and Bi's in Bi₂Se₃ by over half.", "We haven't compared a gradient at Pt with measurement, so the known error doesn't cover it."], "caution": "Some of these results are doubtful; see the notes after them.", "values": {"sites": {"Ca1": {"Vzz_1e21_V_per_m2": -3.79, "asymmetry": 0.9, "isotope": "43Ca", "quadrupole_coupling_size_MHz": 3.74, "highest_NQR_line_MHz": 0.732}, "Ca2": {"Vzz_1e21_V_per_m2": 2.86, "asymmetry": 0.99, "isotope": "43Ca", "quadrupole_coupling_size_MHz": 2.83, "highest_NQR_line_MHz": 0.541}, "Pt": {"Vzz_1e21_V_per_m2": 11.4, "asymmetry": 0.85}, "Au": {"Vzz_1e21_V_per_m2": -9.55, "asymmetry": 0.71, "Vzz_axis": "along b", "isotope": "197Au", "quadrupole_coupling_size_MHz": 126, "highest_NQR_line_MHz": 68.2}, "Al1": {"Vzz_1e21_V_per_m2": 2.58, "asymmetry": 0.14, "isotope": "27Al", "quadrupole_coupling_size_MHz": 9.14, "highest_NQR_line_MHz": 2.73}, "Al2": {"Vzz_1e21_V_per_m2": 1.98, "asymmetry": 0.65, "isotope": "27Al", "quadrupole_coupling_size_MHz": 7.01, "highest_NQR_line_MHz": 1.97}}}, "structure": {"cell": {"a": 7.212, "b": 4.236, "c": 10.527}, "sites": [["Ca", "2a", 0, 0, 0], ["Ca", "2b", 0.5, 0, 0.1222], ["Pt", "2a", 0, 0, 0.2765], ["Au", "2b", 0.5, 0, 0.8428], ["Al", "4c", 0.1887, 0, 0.7173], ["Al", "4c", 0.3003, 0, 0.4034]], "relaxed_in": "r²SCAN", "starting_structure": "a calculated one from the Open Quantum Materials Database"}, "ground_state": {"method": "r²SCAN", "program": "dft", "energy_above_hull_meV_per_atom": 26, "magnetic_order": "none"}, "notes_on_the_results": {"notes": ["By Löwdin's projections in the DFT code, Au's d orbitals hold 9.52 electrons, and dxy + dx²−y² − (dxz + dyz)/2 − dz² is +0.01, with z along the axis of Vzz. These counts move charge from anions to cations, so they compare only between sites with like neighbours, and to about 0.03 electron. A positive imbalance makes Vzz more positive, but uneven p orbitals, which aren't counted, often outweigh it.", "The gradient at Pt is what is left of large parts that cancel.", "The gradient at Au is less sure than the known error says. Those of linear gold(I) were 11 to 38% too small, and those of square-planar gold(III) up to 1.9 mm/s off, most of all where the measured one is near zero.", "At Ca1, Ca2, Pt, Al1 and Al2, a coarser mesh of k-points may change the gradient by up to a quarter, or by 0.04 × 10²¹ V/m² where it is small.", "Where the asymmetry is near 1, Vzz's sign and axis say little."]}, "run_times": {"this_property": ["r²SCAN single point with electric field gradients (8 atoms, 2,520 k-points): 2.7 min on 4 vCPUs (Intel Xeon).", "r²SCAN single point with electric field gradients on a coarser k-mesh as a check (8 atoms, 1,344 k-points): 38 s on 4 vCPUs (Intel Xeon).", "r²SCAN single point (8 atoms, 576 k-points): 32 s on 4 vCPUs (AMD EPYC).", "Together these used 16 vCPU-minutes."]}}